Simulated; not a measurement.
{"formula": "C2H14N6O6P2Zn", "space_group": "Fdd2", "property": "point defect", "of": {"defect": "N vacancy", "site_is_one_of": [["N", "16b", 0.0365, 0.1142, 0.6238], ["N", "16b", 0.0553, 0.2968, 0.8068], ["N", "16b", 0.1202, 0.1762, 0.4923]]}, "method": {"name": "r²SCAN+rVV10 supercell at one k-point, searched from several starting structures in PBEsol, corrected for its size, and set against HSE06's band edges", "program": "VASP 6.6.1, with our DFT code for the band edges and the permittivity, and pydefect 0.10.1 for the correction", "known_error": "Seven anion vacancies' levels were 0.6 eV from measured ones on average; formation energies were 0.5 eV off for Schottky and Frenkel pairs, nearly all in halides, and a like calculation of neutral oxygen vacancies was 0.8 eV off."}, "notes": ["Charges from +3 to −3 were calculated, in a supercell of 124 atoms whose images lie 10.4 Å apart. There, at one mean-value k-point, away from Γ, VASP relaxed 20 defect structures with PBEsol, and then, with r²SCAN+rVV10, the best at each charge that the defect held. A relaxation stops, often at its first step in the second functional, once it is predicted to gain under 4 meV more in the first or 8 meV in the second, and that gain is counted. One that runs out of steps may have up to 50 meV left. The size correction (after Kumagai and Oba) uses a static permittivity of 4.3 to 5.2 by axis.", "Only the nearest neighbours are listed, so longer bonds may be left out.", "The remaining notes are on the crystal's structure and ground state.", "The gap in r²SCAN+rVV10 is typically 20 to 30% too narrow, by our tests."], "caution": "Some of these results are doubtful; see the notes after them.", "values": {"stable_charges": null, "transition_levels": null, "formation_energy_with_fermi_level_at_valence_band_top_eV": null, "formation_energy_with_fermi_level_in_mid_gap_eV": null}, "structure": {"cell": {"a": 11.465, "b": 14.993, "c": 14.33}, "sites": [["Zn", "8a", 0, 0, 0.0002], ["C", "16b", 0.1174, 0.1129, 0.5571], ["P", "16b", 0.1224, 0.1708, 0.0774], ["O", "16b", 0.0443, 0.0888, 0.0912], ["O", "16b", 0.0965, 0.224, 0.9908], ["O", "16b", 0.1184, 0.2281, 0.1672], ["N", "16b", 0.0365, 0.1142, 0.6238], ["N", "16b", 0.0553, 0.2968, 0.8068], ["N", "16b", 0.1202, 0.1762, 0.4923], ["H", "16b", -0.0042, 0.291, 0.7546], ["H", "16b", 0.0196, 0.3339, 0.1306], ["H", "16b", 0.012, 0.3889, 0.3219], ["H", "16b", 0.0435, 0.0691, 0.6759], ["H", "16b", 0.052, 0.2196, 0.4883], ["H", "16b", 0.0703, 0.423, 0.6899], ["H", "16b", 0.059, 0.2519, 0.8595]], "relaxed_in": "r²SCAN+rVV10", "starting_structure": "a measured one from the Crystallography Open Database"}, "ground_state": {"method": "r²SCAN+rVV10", "program": "our DFT code", "energy_above_hull_meV_per_atom": 67, "magnetic_order": "none"}, "notes_on_the_results": {"notes": ["The band edges are HSE06's, by our DFT code, 6.7 eV apart. Aligned by the mean electrostatic potential, HSE06's valence-band top lies 0.67 eV below r²SCAN+rVV10's, and its conduction-band bottom 0.50 eV above r²SCAN+rVV10's, whose gap is 5.54 eV with the supercell's settings. Unless it is said below, a deep level stays put while those edges move, so its depth changes by that edge's shift.", "The defect's levels aren't settled, since at a charge of 0 a run didn't finish or didn't settle, and at a charge of −2 and −3 the whole cell rearranged.", "The study goes on without counting those runs of the defect, so none of the numbers below is settled. That leaves no calculated state at a charge of −2 and −3, though one there may be stable. It may lie far lower, so any formation energy below may be far too high, and any charge beyond those that were calculated is a guess. As the Fermi level rises through the gap, the defect's charge goes from +1 to −1. (+1/−1) lies 4.00 eV above the valence-band top and 2.71 eV below the conduction-band bottom. It takes more than one electron at once (negative U), and there the charge 0 lies 0.89 eV higher.", "At a charge of +1, one H atom nearby moves 1.3 Å away from the site, and then has 2 O at 1.19 to 1.22 Å, while 4 other H atoms move 0.9 to 1.2 Å. At a charge of −1, one H atom nearby moves 1.4 Å away from the site, and then has 1 Zn at 1.60 Å, while 2 other H atoms move 0.9 to 1.2 Å.", "Formation energy, not settled: 1.99 eV with the Fermi level in mid-gap (−1.36 eV at the valence-band top and −0.07 eV at the conduction-band bottom), with a chemical potential, counted from the element at 0 K, of −0.02 eV for N, in equilibrium with elemental C, solid C₃H₆N₆, solid ZnP₂N₄ (structure by analogy), solid (NH₄)₄P₂O₇ from the Materials Project, solid NH₄Zn(NH₃)PO₄ and solid NH₄PO₂N₂H₄ from the Materials Project. By these energies the crystal can't form from H₂, N₂ and O₂ at 1000 K and 1 bar (−0.71 eV for H, −1.03 eV for N and −1.10 eV for O), so, of the growths that its competing phases allow, the one that needs the least of those gases is taken, whether or not it is the best. Under the conditions that favour it least, it costs 0.02 eV more. Where the energy is below zero, the defect would form until it had moved the Fermi level. These energies put the crystal 66 meV per atom above its competing phases of other formulas, so it is taken as level with them, which narrows the chemical potentials' range or fixes them.", "At a charge of 0, −2 and −3 at least one starting structure didn't settle, or rearranged the whole cell, and is left out. It didn't settle on every site, so a lower one may have been missed.", "These further numbers aren't settled. States at a charge of −2 and −3 aren't counted, since the whole cell rearranged. If they are counted, then by r²SCAN+rVV10's own states, at +1, 0, −1, −2 and −3, (−1/−3) lies 0.78 eV below the conduction-band bottom, and the uncounted state at a charge of −2 misses being stable by 0.10 eV."]}, "run_times": {"this_property": ["Our DFT code, r²SCAN single point (62 atoms, 16 k-points): 27 s on 4 vCPUs (AMD EPYC).", "Our DFT code, r²SCAN single point (62 atoms, 4×4×4 k-mesh): 22 s on 16 vCPUs (AMD EPYC).", "Our DFT code, r²SCAN single point with band energies, 2 runs (62 atoms, 16 k-points): 14 s (bands at 4 k-points) and 43 s (bands at 48 k-points) on 16 vCPUs (AMD EPYC).", "Our DFT code, HSE06 single point (62 atoms, 2×2×2 k-mesh): 85 s on 16 vCPUs (AMD EPYC).", "Our DFT code, r²SCAN single point with band energies (62 atoms, 32 k-points, bands at 4 k-points): 11 s on 16 vCPUs (AMD EPYC).", "Our DFT code, r²SCAN DFPT Γ-point phonons, permittivity and Born charges with their ground state (62 atoms, 16 k-points, further k-points of its own for the field's response): 4.0 min on 16 vCPUs (Intel Xeon).", "pydefect, finite-size charge corrections, 25 runs: 2 to 4 s each on 4 vCPUs, summing to 56 s.", "Its runs, timed or not, include those on the perfect crystal, and any on an element, but not those behind its hull of competing phases."]}}